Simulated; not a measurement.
{"series": "Hf0.5Zr0.5O2 with n Sc on cation sites and n H on anion sites, in a cell of 32 formula units, stress-free", "what_changes": "the number n", "about": "These values are gathered from the members' own records, and the series may have further members that aren't given here. A pair of members is compared in the methods that have both. The methods disagree on it if two put it in opposite orders, each by more than any stated margin, and it's otherwise too close to tell if one is within that margin. Signs are counted likewise. A percentage is null where the mean size is within the margin. Agreement between methods doesn't show that they're right.", "quantities": [{"quantity": "the monoclinic (P2₁/c) phase's energy over the polar phase's, in meV per formula unit", "methods_and_checks": ["DFT, from structures that the learned potential PET-MAD proposed. Each semilocal functional has its own relaxations, and any other method is a single point on those of r²SCAN+rVV10. The nearest checks against measurements follow, for r²SCAN+rVV10. The tetragonal phase's energy over the monoclinic's at 0 K, against the heats of that change in hot HfO2 and ZrO2: 28% too high on 2 values (mark 30%); the change is 98% off. This missed our marks. Whether the dopants with which one lab found a high remanent polarisation (Y, La, Sr, Ba, Nd, Sm and Er) favour polar over monoclinic HfO2, at 6.25%, more than those with a low one (Al, Ga, In, Mg, Co and Ni): 42 of 42 pairs go the right way. This met our marks. The order within either group wasn't tested. Which way HfO2's phases move with more Y, Sr, Ba, Mg or Ce, against experiment: 5 of 6 go the right way. This met our marks. The wrong one is Mg's."], "members": [{"member": "n = 0 (Hf16Zr16O64)", "r²SCAN+rVV10": -38.9, "r²SCAN": -55.7, "PBEsol": -56.4, "LDA": -44.2, "HSE06": -65.6}, {"member": "n = 1 (Zr16Hf15ScO63H)", "r²SCAN+rVV10": -40.7, "r²SCAN": -57.5, "PBEsol": -57.9, "LDA": -45.8, "HSE06": -67.9}, {"member": "n = 2 (Hf15Zr15Sc2O62H2)", "r²SCAN+rVV10": -43.4, "r²SCAN": -60.0, "PBEsol": -60.1, "LDA": -48.2, "HSE06": -71.1}], "agreement": {"margin": 2.0, "all methods": {"on_each_member's_sign": {"agree": 3, "disagree": 0}, "on_each_pair's_order": {"agree": 2, "disagree": 0, "too_close_to_tell": 1}}, "r²SCAN against r²SCAN+rVV10": {"on_each_member's_sign": {"agree": 3, "disagree": 0}, "on_each_pair's_order": {"agree": 2, "disagree": 0, "too_close_to_tell": 1}, "mean_difference": -16.7, "mean_absolute_difference_as_percent_of_the_mean_size": 40.8, "mean_absolute_difference_in_changes_between_members_as_percent_of_their_mean_size": 4.4}, "PBEsol against r²SCAN+rVV10": {"on_each_member's_sign": {"agree": 3, "disagree": 0}, "on_each_pair's_order": {"agree": 2, "disagree": 0, "too_close_to_tell": 1}, "mean_difference": -17.1, "mean_absolute_difference_as_percent_of_the_mean_size": 41.8, "mean_absolute_difference_in_changes_between_members_as_percent_of_their_mean_size": 17.8}, "LDA against r²SCAN+rVV10": {"on_each_member's_sign": {"agree": 3, "disagree": 0}, "on_each_pair's_order": {"agree": 2, "disagree": 0, "too_close_to_tell": 1}, "mean_difference": -5.07, "mean_absolute_difference_as_percent_of_the_mean_size": 12.4, "mean_absolute_difference_in_changes_between_members_as_percent_of_their_mean_size": 11.1}, "HSE06 against r²SCAN+rVV10": {"on_each_member's_sign": {"agree": 3, "disagree": 0}, "on_each_pair's_order": {"agree": 2, "disagree": 0, "too_close_to_tell": 1}, "mean_difference": -27.2, "mean_absolute_difference_as_percent_of_the_mean_size": 66.3, "mean_absolute_difference_in_changes_between_members_as_percent_of_their_mean_size": 22.2}}}, {"quantity": "the tetragonal (P4₂/nmc) phase's energy over the polar phase's, in meV per formula unit", "methods_and_checks": ["DFT, from structures that the learned potential PET-MAD proposed. Each semilocal functional has its own relaxations, and any other method is a single point on those of r²SCAN+rVV10. The nearest checks against measurements follow, for r²SCAN+rVV10. The tetragonal phase's energy over the monoclinic's at 0 K, against the heats of that change in hot HfO2 and ZrO2: 28% too high on 2 values (mark 30%); the change is 98% off. This missed our marks. Whether the dopants with which one lab found a high remanent polarisation (Y, La, Sr, Ba, Nd, Sm and Er) favour polar over monoclinic HfO2, at 6.25%, more than those with a low one (Al, Ga, In, Mg, Co and Ni): 42 of 42 pairs go the right way. This met our marks. The order within either group wasn't tested. Which way HfO2's phases move with more Y, Sr, Ba, Mg or Ce, against experiment: 5 of 6 go the right way. This met our marks. The wrong one is Mg's."], "members": [{"member": "n = 0 (Hf16Zr16O64)", "r²SCAN+rVV10": 53.9, "r²SCAN": 56.4, "PBEsol": 50.5, "LDA": 39.2, "HSE06": 54.2}, {"member": "n = 1 (Zr16Hf15ScO63H)", "r²SCAN+rVV10": 51.1, "r²SCAN": 54.0, "PBEsol": 48.0, "LDA": 36.1, "HSE06": 52.2}, {"member": "n = 2 (Hf15Zr15Sc2O62H2)", "r²SCAN+rVV10": 49.2, "r²SCAN": 52.1, "PBEsol": 45.9, "LDA": 34.2, "HSE06": 50.7}], "agreement": {"margin": 2.0, "all methods": {"on_each_member's_sign": {"agree": 3, "disagree": 0}, "on_each_pair's_order": {"agree": 1, "disagree": 0, "too_close_to_tell": 2}}, "r²SCAN against r²SCAN+rVV10": {"on_each_member's_sign": {"agree": 3, "disagree": 0}, "on_each_pair's_order": {"agree": 2, "disagree": 0, "too_close_to_tell": 1}, "mean_difference": 2.77, "mean_absolute_difference_as_percent_of_the_mean_size": 5.4, "mean_absolute_difference_in_changes_between_members_as_percent_of_their_mean_size": 8.5}, "PBEsol against r²SCAN+rVV10": {"on_each_member's_sign": {"agree": 3, "disagree": 0}, "on_each_pair's_order": {"agree": 2, "disagree": 0, "too_close_to_tell": 1}, "mean_difference": -3.27, "mean_absolute_difference_as_percent_of_the_mean_size": 6.4, "mean_absolute_difference_in_changes_between_members_as_percent_of_their_mean_size": 6.4}, "LDA against r²SCAN+rVV10": {"on_each_member's_sign": {"agree": 3, "disagree": 0}, "on_each_pair's_order": {"agree": 2, "disagree": 0, "too_close_to_tell": 1}, "mean_difference": -14.9, "mean_absolute_difference_as_percent_of_the_mean_size": 29.0, "mean_absolute_difference_in_changes_between_members_as_percent_of_their_mean_size": 6.4}, "HSE06 against r²SCAN+rVV10": {"on_each_member's_sign": {"agree": 3, "disagree": 0}, "on_each_pair's_order": {"agree": 1, "disagree": 0, "too_close_to_tell": 2}, "mean_difference": 0.967, "mean_absolute_difference_as_percent_of_the_mean_size": 1.9, "mean_absolute_difference_in_changes_between_members_as_percent_of_their_mean_size": 25.5}}}, {"quantity": "the polar phase's gap, in eV", "methods_and_checks": ["DFT, from structures that the learned potential PET-MAD proposed. Each semilocal functional has its own relaxations, and any other method is a single point on those of r²SCAN+rVV10. The gap counts a defect's level. The nearest checks against measurements follow. The HSE06 gap, against a film of Hf0.5Zr0.5O2: 6% too high on 1 value (mark 10%). This met our marks."], "members": [{"member": "n = 0 (Hf16Zr16O64)", "r²SCAN+rVV10": 4.58, "r²SCAN": 4.58, "PBEsol": 4.03, "LDA": 4.05, "HSE06": 5.72}, {"member": "n = 1 (Zr16Hf15ScO63H)", "r²SCAN+rVV10": 4.54, "r²SCAN": 4.54, "PBEsol": 3.99, "LDA": 4.0, "HSE06": 5.65}, {"member": "n = 2 (Hf15Zr15Sc2O62H2)", "r²SCAN+rVV10": 4.52, "r²SCAN": 4.52, "PBEsol": 3.97, "LDA": 3.97, "HSE06": 5.61}], "agreement": {"margin": 0.03, "all methods": {"on_each_member's_sign": {"agree": 3, "disagree": 0}, "on_each_pair's_order": {"agree": 2, "disagree": 0, "too_close_to_tell": 1}}, "r²SCAN against r²SCAN+rVV10": {"on_each_member's_sign": {"agree": 3, "disagree": 0}, "on_each_pair's_order": {"agree": 2, "disagree": 0, "too_close_to_tell": 1}, "mean_difference": 0.0, "mean_absolute_difference_as_percent_of_the_mean_size": 0.0, "mean_absolute_difference_in_changes_between_members_as_percent_of_their_mean_size": 0.0}, "PBEsol against r²SCAN+rVV10": {"on_each_member's_sign": {"agree": 3, "disagree": 0}, "on_each_pair's_order": {"agree": 2, "disagree": 0, "too_close_to_tell": 1}, "mean_difference": -0.55, "mean_absolute_difference_as_percent_of_the_mean_size": 12.1, "mean_absolute_difference_in_changes_between_members_as_percent_of_their_mean_size": 0.0}, "LDA against r²SCAN+rVV10": {"on_each_member's_sign": {"agree": 3, "disagree": 0}, "on_each_pair's_order": {"agree": 2, "disagree": 0, "too_close_to_tell": 1}, "mean_difference": -0.54, "mean_absolute_difference_as_percent_of_the_mean_size": 11.9, "mean_absolute_difference_in_changes_between_members_as_percent_of_their_mean_size": 33.3}, "HSE06 against r²SCAN+rVV10": {"on_each_member's_sign": {"agree": 3, "disagree": 0}, "on_each_pair's_order": {"agree": 2, "disagree": 0, "too_close_to_tell": 1}, "mean_difference": 1.11, "mean_absolute_difference_as_percent_of_the_mean_size": 24.5, "mean_absolute_difference_in_changes_between_members_as_percent_of_their_mean_size": 83.3}}}, {"quantity": "the barrier to uniform reversal by the tetragonal structure, in meV per formula unit", "methods_and_checks": ["DFT, from structures that the learned potential PET-MAD proposed. Each semilocal functional has its own relaxations, and any other method is a single point on those of r²SCAN+rVV10. A barrier is its top over the starting state, so it leaves out the larger climb from any lower structure on the way. Barriers have no measured values. The nearest checks against measurements follow, for r²SCAN+rVV10. The steepest slope of a uniform reversal's energy against its polarisation, on the route where it's least, against the coercive fields along c of (111) HfO2 films with Ce, Y or Zr: 7.7 times as large on 5 values (mark 50%). This missed our marks. Films switch by nuclei and moving walls."], "members": [{"member": "n = 0 (Hf16Zr16O64)", "r²SCAN+rVV10": 62.2, "r²SCAN": 61.1, "PBEsol": 59.2, "LDA": 56.9, "HSE06": 59.4}, {"member": "n = 1 (Zr16Hf15ScO63H)", "r²SCAN+rVV10": 59.9, "r²SCAN": 59.2, "PBEsol": 57.1, "LDA": 54.5, "HSE06": 57.6}, {"member": "n = 2 (Hf15Zr15Sc2O62H2)", "r²SCAN+rVV10": 58.7, "r²SCAN": 60.9, "PBEsol": 55.7, "LDA": 52.6, "HSE06": 56.6}], "agreement": {"margin": 2.0, "all methods": {"on_each_member's_sign": {"agree": 3, "disagree": 0}, "on_each_pair's_order": {"agree": 0, "disagree": 0, "too_close_to_tell": 3}}, "r²SCAN against r²SCAN+rVV10": {"on_each_member's_sign": {"agree": 3, "disagree": 0}, "on_each_pair's_order": {"agree": 0, "disagree": 0, "too_close_to_tell": 3}, "mean_difference": 0.133, "mean_absolute_difference_as_percent_of_the_mean_size": 2.2, "mean_absolute_difference_in_changes_between_members_as_percent_of_their_mean_size": 94.3}, "PBEsol against r²SCAN+rVV10": {"on_each_member's_sign": {"agree": 3, "disagree": 0}, "on_each_pair's_order": {"agree": 2, "disagree": 0, "too_close_to_tell": 1}, "mean_difference": -2.93, "mean_absolute_difference_as_percent_of_the_mean_size": 4.9, "mean_absolute_difference_in_changes_between_members_as_percent_of_their_mean_size": 5.7}, "LDA against r²SCAN+rVV10": {"on_each_member's_sign": {"agree": 3, "disagree": 0}, "on_each_pair's_order": {"agree": 2, "disagree": 0, "too_close_to_tell": 1}, "mean_difference": -5.6, "mean_absolute_difference_as_percent_of_the_mean_size": 9.3, "mean_absolute_difference_in_changes_between_members_as_percent_of_their_mean_size": 22.9}, "HSE06 against r²SCAN+rVV10": {"on_each_member's_sign": {"agree": 3, "disagree": 0}, "on_each_pair's_order": {"agree": 1, "disagree": 0, "too_close_to_tell": 2}, "mean_difference": -2.4, "mean_absolute_difference_as_percent_of_the_mean_size": 4.0, "mean_absolute_difference_in_changes_between_members_as_percent_of_their_mean_size": 20.0}}}, {"quantity": "the barrier to uniform reversal across the cation planes, in meV per formula unit", "methods_and_checks": ["DFT, from structures that the learned potential PET-MAD proposed. Each semilocal functional has its own relaxations, and any other method is a single point on those of r²SCAN+rVV10. A barrier is its top over the starting state, so it leaves out the larger climb from any lower structure on the way. Barriers have no measured values. The nearest checks against measurements follow, for r²SCAN+rVV10. The steepest slope of a uniform reversal's energy against its polarisation, on the route where it's least, against the coercive fields along c of (111) HfO2 films with Ce, Y or Zr: 7.7 times as large on 5 values (mark 50%). This missed our marks. Films switch by nuclei and moving walls."], "members": [{"member": "n = 0 (Hf16Zr16O64)", "r²SCAN+rVV10": 148.2, "r²SCAN": 161.8, "PBEsol": 152.4, "LDA": 148.3, "HSE06": 181.5}, {"member": "n = 1 (Zr16Hf15ScO63H)", "r²SCAN+rVV10": 143.8, "r²SCAN": 156.4, "PBEsol": 147.4, "LDA": 143.9, "HSE06": 175.5}, {"member": "n = 2 (Hf15Zr15Sc2O62H2)", "r²SCAN+rVV10": 140.6, "r²SCAN": 152.3, "PBEsol": 143.5, "LDA": 140.7, "HSE06": 170.4}], "agreement": {"margin": 2.0, "all methods": {"on_each_member's_sign": {"agree": 3, "disagree": 0}, "on_each_pair's_order": {"agree": 3, "disagree": 0}}, "r²SCAN against r²SCAN+rVV10": {"on_each_member's_sign": {"agree": 3, "disagree": 0}, "on_each_pair's_order": {"agree": 3, "disagree": 0}, "mean_difference": 12.6, "mean_absolute_difference_as_percent_of_the_mean_size": 8.8, "mean_absolute_difference_in_changes_between_members_as_percent_of_their_mean_size": 25.0}, "PBEsol against r²SCAN+rVV10": {"on_each_member's_sign": {"agree": 3, "disagree": 0}, "on_each_pair's_order": {"agree": 3, "disagree": 0}, "mean_difference": 3.57, "mean_absolute_difference_as_percent_of_the_mean_size": 2.5, "mean_absolute_difference_in_changes_between_members_as_percent_of_their_mean_size": 17.1}, "LDA against r²SCAN+rVV10": {"on_each_member's_sign": {"agree": 3, "disagree": 0}, "on_each_pair's_order": {"agree": 3, "disagree": 0}, "mean_difference": 0.1, "mean_absolute_difference_as_percent_of_the_mean_size": 0.1, "mean_absolute_difference_in_changes_between_members_as_percent_of_their_mean_size": 0.0}, "HSE06 against r²SCAN+rVV10": {"on_each_member's_sign": {"agree": 3, "disagree": 0}, "on_each_pair's_order": {"agree": 3, "disagree": 0}, "mean_difference": 31.6, "mean_absolute_difference_as_percent_of_the_mean_size": 21.9, "mean_absolute_difference_in_changes_between_members_as_percent_of_their_mean_size": 46.1}}}, {"quantity": "the barrier on the lowest free path found, in meV per formula unit", "methods_and_checks": ["DFT, from structures that the learned potential PET-MAD proposed. Each semilocal functional has its own relaxations, and any other method is a single point on those of r²SCAN+rVV10. A barrier is its top over the starting state, so it leaves out the larger climb from any lower structure on the way. On a free path the rows of atoms needn't reverse in step, so its barrier depends on the cell's size. The main method is r²SCAN+rVV10. The other methods have only the saddle that is highest in the main one. Barriers have no measured values. The nearest checks against measurements follow, for r²SCAN+rVV10. The steepest slope of a uniform reversal's energy against its polarisation, on the route where it's least, against the coercive fields along c of (111) HfO2 films with Ce, Y or Zr: 7.7 times as large on 5 values (mark 50%). This missed our marks. Films switch by nuclei and moving walls."], "members": [{"member": "n = 0 (Hf16Zr16O64)", "r²SCAN+rVV10": 56.8, "r²SCAN": 61.4, "PBEsol": 56.3, "LDA": 55.9}, {"member": "n = 1 (Zr16Hf15ScO63H)", "r²SCAN+rVV10": 53.8, "r²SCAN": 58.3, "PBEsol": 53.7, "LDA": 53.1}, {"member": "n = 2 (Hf15Zr15Sc2O62H2)", "r²SCAN+rVV10": 49.1, "r²SCAN": 53.2, "PBEsol": 48.6, "LDA": 48.3, "HSE06": 58.9}]}, {"quantity": "the polarisation that reverses by the tetragonal structure, in μC/cm²", "methods_and_checks": ["DFT, from structures that the learned potential PET-MAD proposed. Each semilocal functional has its own relaxations, and any other method is a single point on those of r²SCAN+rVV10. The nearest checks against measurements follow, for r²SCAN+rVV10. The polarisation by the tetragonal route, against spontaneous ones inferred from Y-doped HfO2 films: 12% off on 3 values (mark 20%). This met our marks. That polarisation, against √3 times the remanent one of (111) HfO2 films with Ce, Y or Zr: 2.1 times as large on 5 values (mark 20%); the changes are 46% off; 2 of 2 go the right way. This missed our marks. A remanent value counts only the part of a film that is polar and switches."], "members": [{"member": "n = 0 (Hf16Zr16O64)", "r²SCAN+rVV10": 53.8, "r²SCAN": 52.0, "PBEsol": 54.5, "LDA": 56.7}, {"member": "n = 1 (Zr16Hf15ScO63H)", "r²SCAN+rVV10": 52.5, "r²SCAN": 50.8, "PBEsol": 53.1, "LDA": 55.2}, {"member": "n = 2 (Hf15Zr15Sc2O62H2)", "r²SCAN+rVV10": 51.3, "r²SCAN": 49.6, "PBEsol": 51.9, "LDA": 53.8}], "agreement": {"margin": 0.3, "all methods": {"on_each_member's_sign": {"agree": 3, "disagree": 0}, "on_each_pair's_order": {"agree": 3, "disagree": 0}}, "r²SCAN against r²SCAN+rVV10": {"on_each_member's_sign": {"agree": 3, "disagree": 0}, "on_each_pair's_order": {"agree": 3, "disagree": 0}, "mean_difference": -1.73, "mean_absolute_difference_as_percent_of_the_mean_size": 3.3, "mean_absolute_difference_in_changes_between_members_as_percent_of_their_mean_size": 4.0}, "PBEsol against r²SCAN+rVV10": {"on_each_member's_sign": {"agree": 3, "disagree": 0}, "on_each_pair's_order": {"agree": 3, "disagree": 0}, "mean_difference": 0.633, "mean_absolute_difference_as_percent_of_the_mean_size": 1.2, "mean_absolute_difference_in_changes_between_members_as_percent_of_their_mean_size": 4.0}, "LDA against r²SCAN+rVV10": {"on_each_member's_sign": {"agree": 3, "disagree": 0}, "on_each_pair's_order": {"agree": 3, "disagree": 0}, "mean_difference": 2.7, "mean_absolute_difference_as_percent_of_the_mean_size": 5.1, "mean_absolute_difference_in_changes_between_members_as_percent_of_their_mean_size": 16.0}}}, {"quantity": "the polarisation that reverses across the cation planes, in μC/cm²", "methods_and_checks": ["DFT, from structures that the learned potential PET-MAD proposed. Each semilocal functional has its own relaxations, and any other method is a single point on those of r²SCAN+rVV10. The nearest checks against measurements follow, for r²SCAN+rVV10. The polarisation by the tetragonal route, against spontaneous ones inferred from Y-doped HfO2 films: 12% off on 3 values (mark 20%). This met our marks. That polarisation, against √3 times the remanent one of (111) HfO2 films with Ce, Y or Zr: 2.1 times as large on 5 values (mark 20%); the changes are 46% off; 2 of 2 go the right way. This missed our marks. A remanent value counts only the part of a film that is polar and switches."], "members": [{"member": "n = 0 (Hf16Zr16O64)", "r²SCAN+rVV10": 67.3, "r²SCAN": 68.5, "PBEsol": 67.0, "LDA": 66.7}, {"member": "n = 1 (Zr16Hf15ScO63H)", "r²SCAN+rVV10": 66.8, "PBEsol": 66.4, "LDA": 66.2}, {"member": "n = 2 (Hf15Zr15Sc2O62H2)", "r²SCAN+rVV10": 66.1, "r²SCAN": 67.2, "PBEsol": 65.9, "LDA": 65.8}]}]}